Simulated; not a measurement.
{"formula": "YNb6Sn6", "space_group": "Immm", "property": "orbital make-up of the electronic states", "method": {"name": "r²SCAN, with Löwdin's projections of the states", "program": "our DFT code", "known_error": "In our tests on 61 crystals, our DFT code and VASP agreed within 0.05 eV on a centre and 1 point on a share nine times in ten, but another choice of orbitals often changes a share by 10 to 60% of itself, and typically moves a centre by 0.1 eV, or by 0.3 for an early metal's d and 0.7 for a metal's p."}, "notes": ["Our DFT code projects the states on free atoms' orbitals, made orthogonal by Löwdin's method, and our own script averages over energy, so counts and shares are approximate.", "A shell's centre is the mean energy of the middle 80% of its filled states, over all its element's atoms, and its marks are the means around their 10% and 90% points. Its count includes its share of the bonds, so a formally empty shell has one too.", "Energies are from the Fermi level, and states are counted down to −17 eV. A shell may have gaps between its marks, so its centre is a mean and needn't be a level. Weight in a distant band can pull a mark far out, and the centre too.", "Densities of states are of both spins, and are converged to about 5%, except beside narrow peaks and in dips. Those at the Fermi level are averaged over about 0.1 eV, so beside a steep edge they take in its tail.", "The rest of the states lies in shells that aren't named, such as most elements' outer s, or in no orbital, as between the atoms. Most metals' empty p shells aren't projected on, so their neighbours' counts and shares take in part of that weight.", "The d shell of Y is wide enough to take in part of the neighbours' states, so its weight in the filled states and at the Fermi level can be too high.", "These states are calculated without spin–orbit coupling, which would split Sn 5p."], "caution": "The crystal's structure or ground state is in some doubt; see the notes after the results.", "values": {"filled_shells": {"Y 4d": {"electrons_per_atom": 2.2, "centre_eV": -2.08, "lower_mark_eV": -6.6, "upper_mark_eV": -0.5}, "Nb 4d": {"electrons_per_atom": 4.3, "centre_eV": -2.02, "lower_mark_eV": -5.0, "upper_mark_eV": -0.6}, "Sn 5s": {"electrons_per_atom": 1.3, "centre_eV": -7.68, "lower_mark_eV": -9.4, "upper_mark_eV": -4.2}, "Sn 5p": {"electrons_per_atom": 2.7, "centre_eV": -2.76, "lower_mark_eV": -5.6, "upper_mark_eV": -0.9}}, "states_at_the_fermi_level_per_eV_per_atom": 0.25, "mean_states_per_eV_per_atom_in_ranges_from_the_fermi_level": {"−1.5 to 0 eV": 0.77, "−0.3 to 0 eV": 0.36, "0 to 0.3 eV": 0.28, "0 to 1.5 eV": 0.53}, "shares_at_the_fermi_level_percent": {"Nb 4d": 65, "Sn 5p": 25, "Y 4d": 3, "Sn 5s": 3, "the rest": 3}, "states_at_the_fermi_level_per_eV_per_atom_of_its_element": {"Y 4d": 0.11, "Nb 4d": 0.35, "Sn 5s": 0.018, "Sn 5p": 0.13}}, "structure": {"cell": {"a": 5.788, "b": 9.592, "c": 10.014}, "sites": [["Y", "2a", 0, 0, 0], ["Nb", "4h", 0, 0.2473, 0.5], ["Nb", "8k", 0.25, 0.25, 0.25], ["Sn", "4g", 0, 0.3272, 0], ["Sn", "4i", 0, 0, 0.3325], ["Sn", "4j", 0.5, 0, 0.1639]], "relaxed_in": "r²SCAN", "starting_structure": "a calculated one from the Alexandria database"}, "ground_state": {"method": "r²SCAN", "program": "our DFT code", "energy_above_hull_meV_per_atom": 10, "magnetic_order": "none"}, "notes_on_the_results": {"notes": ["Within 1.5 eV of the Fermi level the density of states, per eV and atom and averaged over about 0.1 eV, is highest (1.24) at −1.10 eV. It stays above half of that from −2.88 to −0.43 eV, which reaches beyond those 1.5 eV. Within 1.5 eV of the Fermi level it is lowest (0.25) at the Fermi level.", "The remaining notes are on the crystal's structure and ground state.", "The crystal lies 10 meV per atom above another structure of this formula, a measured one (COD 4328405) in space group P6/mmm."]}, "run_times": {"this_property": ["Our DFT code, r²SCAN single point with density of states (13 atoms, 7×7×7 k-mesh, 13×13×13 k-mesh for the density of states): 54 s on 16 vCPUs (AMD EPYC)."]}}